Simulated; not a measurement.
{"formula": "Tl3LaPu2Se6", "space_group": "C2/m", "property": "magnetic ordering temperature, exchange couplings and magnons", "method": {"name": "r²SCAN+rVV10 fit to collinear orders' energies, with a classical Monte Carlo", "program": "The DFT code and UppASD 6.0.2", "known_error": "Our tests had too few crystals with such spins to give its error."}, "notes": ["These values belong to the calculated collinear order, which may well not be the real one, and another order would have others.", "The couplings are from the energies of collinear orders, with the relaxed crystal held. 16 runs were made, in cells of up to 24 atoms. The k-meshes have 30 to 60 points.", "The Curie–Weiss temperature is much rougher than an ordering temperature, and can have the wrong sign where couplings compete.", "With the same couplings, quantum spins S would have mean-field and Curie–Weiss temperatures (S + 1)/S times as large as these classical ones.", "The remaining notes are on the crystal's structure and ground state.", "A partly filled 5f shell has several states in r²SCAN, and a calculation can end in one that is up to 0.1 eV per atom above the lowest, with another gap and another ranking of the magnetic orders.", "r²SCAN puts the filled 5f levels of plutonium too high and the empty ones too low, so the real gap may be much wider than r²SCAN's.", "r²SCAN+rVV10 can choose the wrong magnetic order, or give one to a crystal that really has none."], "caution": "Some of these results are doubtful; see the notes after them.", "structure": {"cell": {"a": 7.482, "b": 12.864, "c": 7.993, "beta": 108.05}, "sites": [["Tl", "2a", 0, 0, 0], ["Tl", "4g", 0, 0.3348, 0], ["La", "2d", 0, 0.5, 0.5], ["Pu", "4h", 0, 0.1669, 0.5], ["Se", "4i", 0.2291, 0, 0.7089], ["Se", "8j", 0.2406, 0.3295, 0.7117]], "relaxed_in": "r²SCAN+rVV10", "starting_structure": "a calculated one from the Alexandria database"}, "values": {"neel_temperature_K": null}, "ground_state": {"method": "r²SCAN+rVV10", "program": "dft", "energy_above_hull_meV_per_atom": 0, "magnetic_order": "antiferromagnetic"}, "notes_on_the_results": {"notes": ["Because of the f moments of Pu, none of the figures below is given as a value.", "They are fitted to E = −Σ J e·e over pairs of unit vectors, so a positive J favours parallel spins. There are 7 couplings, out to 8.6 Å, which take in those of longer bonds. Of the couplings, 2 are too small to tell from none, and taken as none. The fit misses the energies by 0.45 meV per spin, where those energies span 8.8 meV per spin. So large a misfit could hide weak couplings that matter, so the results are rough. The spins are Pu 5.0 μB, by the orders' net moments. Spin–orbit coupling is left out, and the functional describes the f moments of Pu badly, so what follows may be far from the truth.", "The chief couplings in meV, each with the first atom's number of such neighbours and how their spins lie: Pu–Pu +4.05 (1 at 4.29 Å, parallel), +0.82 (2 at 4.31 Å, opposed), −0.76 (4 at 7.44 Å, opposed), −1.13 (2 at 7.48 Å, parallel), +1.29 (1 at 8.57 Å, parallel).", "All of one atom's couplings add up to: Pu +4.48 meV. In such a sum each counts as positive where it favours this order. In the model, parallel spins lie 1.4 meV per spin above this order, with the structure held.", "Cooled in UppASD, the model ends in a spiral or canted state, 1.6 meV per spin below this order. That gain is 41.9% of the cooled state's energy. In that state the Pu–Pu pairs at 7.44 Å that are opposed in this order have a mean cosine of −0.14, and the Pu–Pu pairs at 7.48 Å that are parallel in this order have a mean cosine of −0.96.", "In a classical Monte Carlo (UppASD) the cooled state orders at 10 K, against 30 K in mean field. That state isn't the collinear order that was calculated. In one direction its order has next to no stiffness, since its layers or chains are hardly coupled or since couplings cancel, and a lone layer or chain of such spins never quite orders. So the Monte Carlo's figure is only an estimate: the temperature at which the order spreads across the finite sample that was simulated, or across one of its layers. Whether and where the real crystal orders would depend on its anisotropy and on quantum fluctuations, which are left out. The Curie–Weiss temperature is +6.5 K for these classical spins.", "The remaining notes are on the crystal's structure and ground state.", "The ground state's moments on plutonium are the spins alone, without the orbital moments that spin–orbit coupling brings. The real moments on plutonium, and their order, may be quite different, or they may vanish.", "The ground state's band edges weren't searched for again with spin–orbit coupling, so its gap with that may be too wide."]}, "run_times": {"this_property": ["r²SCAN+rVV10 single point, 16 runs (spin-polarised): from 63 s (12 atoms, 60 k-points) to 29 min (24 atoms, 32 k-points) on 16 vCPUs (Intel Xeon), summing to 89 min.", "UppASD, classical Heisenberg Monte Carlo temperature scan with the model's ground state (4 spins and 20 couplings per cell, supercells of some thousands of spins): 57 s on 16 vCPUs (AMD EPYC).", "Together these used 24 vCPU-hours."]}}